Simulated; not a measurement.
{"formula": "OF2", "space_group": "Pnma", "property": "refractive index and optical absorption", "method": {"name": "r²SCAN+rVV10 by independent particles, moved to HSE06's gap, without excitons, local fields, phonons or spin–orbit coupling", "program": "dft", "known_error": "In our tests on three crystals of molecules or rare-gas atoms the refractive index was 6 to 9% too high, partly because their relaxed cells are denser than the measured ones."}, "notes": ["Local fields, which are strong in a molecule or a molecular ion, would lower the index most along its bonds, and can halve the birefringence.", "The onsets rest on HSE06's gap, which is too narrow in such crystals, and leave out excitons, which lower a real edge and so take back much of that error, or reverse it. In our two tests, that gap lay 0.3 and 0.4 eV above the measured edge of absorption.", "Coordinates of k are in the reciprocal axes of the conventional cell.", "The remaining notes are on the crystal's structure and ground state.", "In a crystal of molecules, the gap in r²SCAN+rVV10 was typically 35 to 45% narrower than by G₀W₀ in our tests."], "structure": {"cell": {"a": 9.57, "b": 3.085, "c": 5.317}, "sites": [["O", "4c", 0.1208, 0.25, 0.0799], ["F", "4c", 0.047, 0.25, 0.3081], ["F", "4c", 0.2612, 0.25, 0.1549]], "relaxed_in": "r²SCAN+rVV10", "starting_structure": "a calculated one from the Materials Project"}, "values": {"refractive_index_at_long_wavelengths": 1.43, "electronic_permittivity": 2.05, "refractive_index_at_589_nm": 1.44, "refractive_index_at_589_nm_by_polarisation": {"along a": 1.6, "along b": 1.26, "along c": 1.45}, "birefringence_at_long_wavelengths": 0.331, "birefringence_at_589_nm": 0.342, "abbe_number": 71, "onset_of_direct_absorption_at_1_per_μm_eV": 5.88, "onset_above_band_gap_eV": 0.33, "onset_of_direct_absorption_at_10_per_μm_eV": 7.7, "direct_absorption_at_589_nm_per_μm": 0, "efficiency_of_an_ideal_solar_cell_0.5_μm_thick_by_direct_absorption_percent": 0.0}, "ground_state": {"method": "r²SCAN+rVV10", "program": "dft", "energy_above_hull_meV_per_atom": 82, "magnetic_order": "none"}, "notes_on_the_results": {"notes": ["Every transition is moved up by 2.17 eV, which makes the least direct gap 5.64 eV, as in HSE06. The band gap in HSE06 is 5.54 eV, and without phonons nothing is absorbed between the two.", "The transition across r²SCAN+rVV10's least direct gap, at a point near k = (0, 0, 0.43), is forbidden or nearly so: its Kane energy 2|p|²/m is under 0.01 eV. The first transition at that point whose mean Kane energy is 1 eV or more lies 3.03 eV higher.", "Some polarisation reaches 1 per μm at 5.71 eV, and each has done so by 6.26 eV. But they don't all reach it at once until 6.44 eV. By axis, it is first reached at 6.26 eV along a, 5.71 eV along b and 6.12 eV along c.", "Up to 13 eV, the mean ε₂, smoothed by 0.1 eV, has peaks of 0.22 at 6.8 eV, 0.32 at 7.7 eV, 2.2 at 9.3 eV and 3.9 at 10.6 eV."]}, "run_times": {"this_property": ["HSE06 single point with band energies (12 atoms, 30 k-points, bands at 6 k-points): 7 s on 16 vCPUs (AMD EPYC).", "r²SCAN+rVV10 single point with independent-particle optics (12 atoms, 112 k-points, 56-point k-mesh for the optics, 75 bands, k·p interpolation between the k-points): 35 s on 4 vCPUs (AMD EPYC).", "r²SCAN+rVV10 single point with independent-particle optics (12 atoms, 112 k-points, 1 k-point for the optics, 19 empty bands): 18 s on 4 vCPUs (AMD EPYC).", "Together these used 5.4 vCPU-minutes."]}}